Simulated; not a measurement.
{"formula": "La3SbAsN", "space_group": "P2_1/m", "property": "orbital make-up of the electronic states", "method": {"name": "r²SCAN+rVV10, with Löwdin's projections of the states", "program": "our DFT code", "known_error": "In our tests on 61 crystals, our DFT code and VASP agreed within 0.05 eV on a centre and 1 point on a share nine times in ten, but another choice of orbitals often changes a share by 10 to 60% of itself, and typically moves a centre by 0.1 eV, or by 0.3 for an early metal's d and 0.7 for a metal's p."}, "notes": ["Our DFT code projects the states on free atoms' orbitals, made orthogonal by Löwdin's method, and our own script averages over energy, so counts and shares are approximate.", "A shell's centre is the mean energy of the middle 80% of its filled states, over all its element's atoms, and its marks are the means around their 10% and 90% points. Its count includes its share of the bonds, so a formally empty shell has one too.", "What a shell has below the lowest energy that is counted, as in the 2s bands of N, O and F, is left out, so its count can be short.", "Energies are from the valence-band top, and states are counted down to −12 eV, or −17 for Sb 5s and As 4s. A shell may have gaps between its marks, so its centre is a mean and needn't be a level. Weight in a distant band can pull a mark far out, and the centre too.", "The shares of the highest filled and the lowest empty state are means over any states that are degenerate with them. Those within 0.3 eV can differ, since a flatter band nearby can outweigh that state.", "The rest of the states lies in shells that aren't named, such as most elements' outer s, or in no orbital, as between the atoms. Most metals' empty p shells aren't projected on, so their neighbours' counts and shares take in part of that weight.", "The d shell of La is wide enough to take in part of the neighbours' states, so its weight in the filled states can be too high.", "The f shell of La is empty in the free atom, so its count is mixed in from other states, and its weight in the filled states depends much on the projection.", "r²SCAN puts the empty f levels of La too low, so their share of the lowest empty states can be too high.", "These states are calculated without spin–orbit coupling, which would split Sb 5p."], "caution": "The crystal's structure or ground state is in some doubt; see the notes after the results.", "values": {"filled_shells": {"La 5d": {"electrons_per_atom": 1.8, "centre_eV": -2.31, "lower_mark_eV": -7.5, "upper_mark_eV": -1.0}, "La 4f": {"electrons_per_atom": 0.2, "centre_eV": -1.56, "lower_mark_eV": -4.5, "upper_mark_eV": -0.6}, "Sb 5s": {"electrons_per_atom": 1.6, "centre_eV": -8.31, "lower_mark_eV": -8.4, "upper_mark_eV": -8.0}, "Sb 5p": {"electrons_per_atom": 3.9, "centre_eV": -1.42, "lower_mark_eV": -2.6, "upper_mark_eV": -0.7}, "As 4s": {"electrons_per_atom": 1.5, "centre_eV": -9.85, "lower_mark_eV": -10.0, "upper_mark_eV": -9.7}, "As 4p": {"electrons_per_atom": 3.8, "centre_eV": -1.89, "lower_mark_eV": -2.8, "upper_mark_eV": -1.1}, "N 2p": {"electrons_per_atom": 3.8, "centre_eV": -2.11, "lower_mark_eV": -2.8, "upper_mark_eV": -1.1}}, "shares_within_0.3_eV_of_the_valence_band_top_percent": {"Sb 5p": 54, "La 5d": 15, "As 4p": 15, "La 4f": 11, "N 2p": 3, "the rest": 3}, "shares_within_0.3_eV_of_the_conduction_band_bottom_percent": {"La 5d": 74, "Sb 5p": 7, "La 4f": 4, "As 4p": 3, "N 2p": 1, "the rest": 10}, "shares_of_the_highest_filled_state_percent": {"Sb 5p": 54, "La 4f": 16, "As 4p": 15, "La 5d": 8, "N 2p": 5, "the rest": 2}, "shares_of_the_lowest_empty_state_percent": {"La 5d": 94, "La 4f": 1, "Sb 5p": 1, "the rest": 3}}, "structure": {"cell": {"a": 9.137, "b": 4.368, "c": 9.599, "beta": 101.66}, "sites": [["La", "2e", 0.0781, 0.25, 0.3401], ["La", "2e", 0.3393, 0.25, 0.9833], ["La", "2e", 0.6041, 0.25, 0.3369], ["Sb", "2e", 0.6834, 0.25, 0.7225], ["As", "2e", 0.153, 0.25, 0.6534], ["N", "2e", 0.5862, 0.25, 0.1014]], "relaxed_in": "r²SCAN+rVV10", "starting_structure": "a calculated one from the Alexandria database"}, "ground_state": {"method": "r²SCAN+rVV10", "program": "our DFT code", "energy_above_hull_meV_per_atom": 114, "magnetic_order": "none"}, "notes_on_the_results": {"notes": ["The remaining notes are on the crystal's structure and ground state.", "In r²SCAN+rVV10, a gap as narrow as this crystal's is often half the real one, or less."]}, "run_times": {"this_property": ["Our DFT code, r²SCAN+rVV10 single point with density of states (12 atoms, 128 k-points, 546-point k-mesh for the density of states): 56 s on 16 vCPUs (AMD EPYC)."]}}